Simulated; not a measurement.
{"material": "Ca₀.₅Pb₀.₅HfO₃/LaInO₃ on LaInO₃(001)", "family": "junctions of perovskite oxides", "design": {"substrate": "LaInO3", "face": "001", "first": "Ca0.5Pb0.5HfO3", "second": "LaInO3"}, "junction": "Ca₀.₅Pb₀.₅HfO₃/LaInO₃ on LaInO₃(001)", "structure": "perovskite", "substrate": "LaInO₃", "face": "(001)", "method": {"program": "dft", "version": "0.2.0 for most permittivities and relaxations of superlattices", "settings": "PAW at 520 eV. Each layer is relaxed in r²SCAN as a strained bulk crystal. Its band edges are those of a dielectric-dependent hybrid, which is PBE0 with its share of exact exchange set once to the inverse of the layer's electronic permittivity in r²SCAN. r²SCAN adds the shifts from a finer k-mesh and from spin–orbit coupling. The potentials at the atoms of an r²SCAN superlattice line up the two layers, whose middles are held while the interfaces relax, and the barriers are the mean of its two interfaces'."}, "check_against_measurements": {"summary": "The barrier for holes was compared with five measured junctions (Schafranek et al., 2011; Treske et al., 2015; Baniecki et al., 2017; Kim et al., 2019; Hoffmann et al., 2026), which are too few for a verdict. Two of the five are photoemission values that their authors think 0.3 and 0.4 eV too small, and two more junctions were left out since laboratories disagree. Its mean error was 0.58 eV in a value, more than the measured values' mean size of 0.34 eV, and 0.43 eV in a change between two junctions, which beats predicting no change (0.73 eV) only through one of the five. Two barriers calculated as 1.1 eV were measured as 0.16 and 0.30 eV, and one calculated as −0.54 eV as 0.15 eV. HSE06, which hadn't been chosen beforehand, did better on the same five, with 0.37 eV in a value and 0.16 eV in a change. The barrier for electrons did worse than predicting no change, with a mean error of 1.2 eV on six junctions, whose values were derived from valence offsets and gaps, or from tunnelling fits that their authors call underestimates (Kim et al., 2017 and 2019; Cho et al., 2021). Alloys and the gaps are unchecked.", "properties": {"barrier for holes": {"bar": "missed, with too few cases, an error in a change of 0.43 eV, against a bar of 0.35 and 0.73 for predicting no change, and an error in a value of 0.58 eV, against a bar of 0.17", "least_change_taken_as_resolved": "0.75 eV"}}, "failed": {"barrier for electrons": "an error in a change of 0.83 eV, against a bar of 0.13 and 0.27 for predicting no change"}}, "warnings": "An alloy is one small ordered cell, the interfaces are undoped, and the atoms don't vibrate. Whether a layer could be grown, or would relax its strain, separate or take another structure, is untested. Each bulk layer keeps a centre of inversion, so a ferroelectric is calculated unpolarised. The superlattice's free planes can polarise. In five junctions with a titanate, barring their moves in the plane changed the r²SCAN line-up by up to 0.05 eV. Relaxed in the DFT code's r²SCAN, eleven alloys' lattice constants lay from 0.1% below to 0.8% above the interpolated ones, so an alloy's strains can be out by that much. Two B cations in equal amounts are in rock-salt order, whose gap may be far from a random alloy's. The layers share an AO plane at one interface and a BO₂ plane at the other, and the barriers are the mean of the two. Those planes leave no charge even where the cations' valences differ, so any electron gas is left out.", "definitions": "The barrier for electrons is the second layer's conduction edge less the first's, and that for holes is the first's valence edge less the second's. Of the four methods, the last is the result, and the only one that the check against measurements speaks of. The substrate only sets the lattice in the plane. Strain is positive under tension, against a lattice that in an alloy is interpolated linearly between calculated ones.", "barriers_from_the_first_layer_into_the_second_eV": {"r²SCAN": {"electrons": -0.765, "holes": 0.48}, "HSE06": {"electrons": -0.789, "holes": 0.7}, "dielectric-dependent hybrid": {"electrons": -0.759, "holes": 0.765}, "that hybrid with spin–orbit coupling": {"electrons": -0.417, "holes": 0.766}}, "calculated_alignment": "staggered (type II)", "layers": [{"material": "Ca₀.₅Pb₀.₅HfO₃", "is_an_ordered_model_of_an_alloy": true, "strains_along_the_cell_vectors_in_the_plane_percent": [1.96, 1.96], "principal_strains_in_the_plane_percent": [1.96, 1.96], "strain_along_the_growth_percent": -1.2, "mean_bonds_A": {"Hf–O": 2.101}, "mean_B_O_B_angles_degrees": {"in the plane": 154.9, "across the plane": 149.9}, "electronic_permittivity_r2scan": 4.84, "share_of_exact_exchange": 0.207, "orbitals_of_the_edges_r2scan": {"valence": {"O 2p": 0.761, "Pb 6s": 0.226, "Pb 6p": 0.008}, "conduction": {"O 2s": 0.109, "O 2p": 0.119, "Hf 5s": 0.006, "Hf 6s": 0.019, "Hf 5d": 0.144, "Ca 4s": 0.107, "Pb 6p": 0.491}}, "gap_eV": {"r²SCAN": 3.768, "HSE06": 4.388, "dielectric-dependent hybrid": 4.774, "that hybrid with spin–orbit coupling": 4.43}, "structure_before_relaxing_A": {"symbols": ["O", "O", "O", "O", "O", "O", "O", "O", "O", "O", "O", "O", "Hf", "Hf", "Hf", "Hf", "Ca", "Pb", "Ca", "Pb"], "cell": [[5.839, 0.0, 0.0], [0.0, 5.839, 0.0], [0.0, 0.0, 8.006418]], "positions": [[1.313775, 1.605725, -0.200141], [4.233275, 1.313775, 0.200141], [1.605725, 4.525225, -0.200141], [4.525225, 4.233275, 0.200141], [0.291979, 0.0, 2.001604], [2.627521, 2.9195, 2.001604], [1.313775, 1.605725, 4.20335], [4.233275, 1.313775, 3.803068], [1.605725, 4.525225, 4.20335], [4.525225, 4.233275, 3.803068], [-0.291979, 0.0, 6.004813], [3.211479, 2.9195, 6.004813], [0.0, 0.0, 0.0], [2.9195, 2.9195, 0.0], [0.0, 0.0, 4.003209], [2.9195, 2.9195, 4.003209], [2.9195, 0.0, 2.001604], [0.0, 2.9195, 2.001604], [2.9195, 0.0, 6.004813], [0.0, 2.9195, 6.004813]]}, "structure_after_relaxing_A": {"symbols": ["O", "O", "O", "O", "O", "O", "O", "O", "O", "O", "O", "O", "Hf", "Hf", "Hf", "Hf", "Ca", "Pb", "Ca", "Pb"], "cell": [[5.839, 0.0, 0.0], [0.0, 5.839, 0.0], [0.0, 0.0, 8.002759]], "positions": [[1.311172, 1.607629, 7.650021], [4.163714, 1.247734, 0.410083], [1.675286, 4.591266, 7.592676], [4.527828, 4.231371, 0.352738], [0.572392, 0.006031, 2.00069], [2.472378, 3.152633, 2.00069], [1.311172, 1.607629, 4.354117], [4.163714, 1.247734, 3.591296], [1.675286, 4.591266, 4.411462], [4.527828, 4.231371, 3.648642], [5.266608, -0.006031, 6.002069], [3.366622, 2.686367, 6.002069], [0.0, 0.0, 0.0], [2.9195, 2.9195, 0.0], [0.0, 0.0, 4.001379], [2.9195, 2.9195, 4.001379], [2.973499, -0.221319, 2.00069], [-0.103133, 2.817322, 2.00069], [2.865501, 0.221319, 6.002069], [0.103133, 3.021678, 6.002069]]}}, {"material": "LaInO₃", "is_an_ordered_model_of_an_alloy": false, "strains_along_the_cell_vectors_in_the_plane_percent": [0.0, 0.0], "principal_strains_in_the_plane_percent": [-0.0, -0.0], "strain_along_the_growth_percent": -0.03, "mean_bonds_A": {"In–O": 2.169}, "mean_B_O_B_angles_degrees": {"in the plane": 145.2, "across the plane": 142.3}, "electronic_permittivity_r2scan": 4.48, "share_of_exact_exchange": 0.223, "orbitals_of_the_edges_r2scan": {"valence": {"O 2p": 0.937, "In 4d": 0.052, "La 4f": 0.008}, "conduction": {"O 2s": 0.246, "O 2p": 0.161, "In 5s": 0.34, "La 5s": 0.021, "La 6s": 0.221, "La 4f": 0.008}}, "gap_eV": {"r²SCAN": 3.483, "HSE06": 4.299, "dielectric-dependent hybrid": 4.78, "that hybrid with spin–orbit coupling": 4.78}, "structure_before_relaxing_A": {"symbols": ["O", "O", "O", "O", "O", "O", "O", "O", "O", "O", "O", "O", "In", "In", "In", "In", "La", "La", "La", "La"], "cell": [[5.839, 0.0, 0.0], [0.0, 5.839, 0.0], [0.0, 0.0, 8.257]], "positions": [[1.313775, 1.605725, -0.20644], [4.233275, 1.313775, 0.20644], [1.605725, 4.525225, -0.20644], [4.525225, 4.233275, 0.20644], [0.291929, 0.0, 2.06425], [2.627571, 2.9195, 2.06425], [1.313775, 1.605725, 4.33494], [4.233275, 1.313775, 3.92206], [1.605725, 4.525225, 4.33494], [4.525225, 4.233275, 3.92206], [-0.291929, 0.0, 6.19275], [3.211429, 2.9195, 6.19275], [0.0, 0.0, 0.0], [2.9195, 2.9195, 0.0], [0.0, 0.0, 4.1285], [2.9195, 2.9195, 4.1285], [2.9195, 0.0, 2.06425], [0.0, 2.9195, 2.06425], [2.9195, 0.0, 6.19275], [0.0, 2.9195, 6.19275]]}, "structure_after_relaxing_A": {"symbols": ["O", "O", "O", "O", "O", "O", "O", "O", "O", "O", "O", "O", "In", "In", "In", "In", "La", "La", "La", "La"], "cell": [[5.839, 0.0, 0.0], [0.0, 5.839, 0.0], [0.0, 0.0, 8.254455]], "positions": [[1.163292, 1.755191, 7.760958], [4.082792, 1.164309, 0.493497], [1.756208, 4.674691, 7.760958], [4.675708, 4.083809, 0.493497], [0.657483, 0.253598, 2.063614], [2.262017, 3.173098, 2.063614], [1.163292, 1.755191, 4.620725], [4.082792, 1.164309, 3.63373], [1.756208, 4.674691, 4.620725], [4.675708, 4.083809, 3.63373], [5.181517, -0.253598, 6.190842], [3.576983, 2.665902, 6.190842], [0.0, 0.0, 0.0], [2.9195, 2.9195, 0.0], [0.0, 0.0, 4.127228], [2.9195, 2.9195, 4.127228], [2.993059, -0.274889, 2.063614], [-0.073559, 2.644611, 2.063614], [2.845941, 0.274889, 6.190842], [0.073559, 3.194389, 6.190842]]}}], "superlattice": {"thicknesses_A": {"Ca₀.₅Pb₀.₅HfO₃": 22.0, "LaInO₃": 26.8}, "atoms_held": [1, 3, 6, 8, 11, 14, 17, 20, 23, 26, 29, 31, 34, 36, 39, 42, 45, 48, 51, 53, 56, 59, 63, 66, 70, 73, 76, 79, 82, 85, 89, 92, 95, 98, 102, 105, 108, 111, 115, 118], "structure_before_relaxing_A": {"symbols": ["O", "O", "O", "O", "O", "O", "O", "O", "O", "O", "O", "O", "O", "O", "O", "O", "O", "O", "O", "O", "O", "O", "O", "O", "O", "O", "O", "O", "O", "O", "O", "O", "O", "Hf", "Hf", "Hf", "Hf", "Hf", "Hf", "Hf", "Hf", "Hf", "Hf", "Hf", "Ca", "Ca", "Ca", "Pb", "Pb", "Pb", "Ca", "Ca", "Pb", "Pb", "Pb", "O", "O", "O", "O", "O", "O", "O", "O", "O", "O", "O", "O", "O", "O", "O", "O", "O", "O", "O", "O", "O", "O", "O", "O", "O", "O", "O", "O", "O", "O", "O", "O", "O", "O", "O", "O", "O", "O", "O", "In", "In", "In", "In", "In", "In", "In", "In", "In", "In", "In", "In", "In", "La", "La", "La", "La", "La", "La", "La", "La", "La", "La", "La", "La", "La"], "cell": [[5.839, 0.0, 0.0], [0.0, 5.839, 0.0], [0.0, 0.0, 48.834566]], "positions": [[1.311172, 1.607629, 48.481828], [1.311172, 1.607629, 7.650021], [1.311172, 1.607629, 15.65278], [4.163714, 1.247734, 8.412842], [4.163714, 1.247734, 16.415601], [1.675286, 4.591266, 48.424483], [1.675286, 4.591266, 7.592676], [1.675286, 4.591266, 15.595435], [4.527828, 4.231371, 8.355497], [4.527828, 4.231371, 16.358256], [0.572392, 0.006031, 2.00069], [0.572392, 0.006031, 10.003449], [0.572392, 0.006031, 18.006208], [2.472378, 3.152633, 2.00069], [2.472378, 3.152633, 10.003449], [2.472378, 3.152633, 18.006208], [1.311172, 1.607629, 4.354117], [1.311172, 1.607629, 12.356876], [1.311172, 1.607629, 20.359635], [4.163714, 1.247734, 3.591296], [4.163714, 1.247734, 11.594055], [4.163714, 1.247734, 19.596814], [1.675286, 4.591266, 4.411462], [1.675286, 4.591266, 12.414221], [1.675286, 4.591266, 20.41698], [4.527828, 4.231371, 3.648642], [4.527828, 4.231371, 11.651401], [4.527828, 4.231371, 19.65416], [5.266608, 5.832969, 6.002069], [5.266608, 5.832969, 14.004828], [3.366622, 2.686367, 6.002069], [3.366622, 2.686367, 14.004828], [3.366622, 2.686367, 22.007587], [0.0, 0.0, 0.0], [0.0, 0.0, 8.002759], [0.0, 0.0, 16.005518], [2.9195, 2.9195, 8.002759], [2.9195, 2.9195, 16.005518], [0.0, 0.0, 4.001379], [0.0, 0.0, 12.004138], [0.0, 0.0, 20.006897], [2.9195, 2.9195, 4.001379], [2.9195, 2.9195, 12.004138], [2.9195, 2.9195, 20.006897], [2.973499, 5.617681, 2.00069], [2.973499, 5.617681, 10.003449], [2.973499, 5.617681, 18.006208], [5.735867, 2.817322, 2.00069], [5.735867, 2.817322, 10.003449], [5.735867, 2.817322, 18.006208], [2.865501, 0.221319, 6.002069], [2.865501, 0.221319, 14.004828], [0.103133, 3.021678, 6.002069], [0.103133, 3.021678, 14.004828], [0.103133, 3.021678, 22.007587], [1.163292, 1.755191, 23.577704], [1.163292, 1.755191, 31.832159], [1.163292, 1.755191, 40.086614], [4.082792, 1.164309, 24.564698], [4.082792, 1.164309, 32.819153], [4.082792, 1.164309, 41.073608], [4.082792, 1.164309, 0.493497], [1.756208, 4.674691, 23.577704], [1.756208, 4.674691, 31.832159], [1.756208, 4.674691, 40.086614], [4.675708, 4.083809, 24.564698], [4.675708, 4.083809, 32.819153], [4.675708, 4.083809, 41.073608], [4.675708, 4.083809, 0.493497], [0.657483, 0.253598, 26.134815], [0.657483, 0.253598, 34.38927], [0.657483, 0.253598, 42.643725], [2.262017, 3.173098, 26.134815], [2.262017, 3.173098, 34.38927], [2.262017, 3.173098, 42.643725], [1.163292, 1.755191, 28.691926], [1.163292, 1.755191, 36.946381], [1.163292, 1.755191, 45.200836], [4.082792, 1.164309, 27.704931], [4.082792, 1.164309, 35.959386], [4.082792, 1.164309, 44.213841], [1.756208, 4.674691, 28.691926], [1.756208, 4.674691, 36.946381], [1.756208, 4.674691, 45.200836], [4.675708, 4.083809, 27.704931], [4.675708, 4.083809, 35.959386], [4.675708, 4.083809, 44.213841], [5.181517, 5.585402, 22.007588], [5.181517, 5.585402, 30.262043], [5.181517, 5.585402, 38.516498], [5.181517, 5.585402, 46.770953], [3.576983, 2.665902, 30.262043], [3.576983, 2.665902, 38.516498], [3.576983, 2.665902, 46.770953], [0.0, 0.0, 24.071201], [0.0, 0.0, 32.325656], [0.0, 0.0, 40.580111], [2.9195, 2.9195, 24.071201], [2.9195, 2.9195, 32.325656], [2.9195, 2.9195, 40.580111], [2.9195, 2.9195, -0.0], [0.0, 0.0, 28.198429], [0.0, 0.0, 36.452884], [0.0, 0.0, 44.707339], [2.9195, 2.9195, 28.198429], [2.9195, 2.9195, 36.452884], [2.9195, 2.9195, 44.707339], [2.993059, 5.564111, 26.134815], [2.993059, 5.564111, 34.38927], [2.993059, 5.564111, 42.643725], [5.765441, 2.644611, 26.134815], [5.765441, 2.644611, 34.38927], [5.765441, 2.644611, 42.643725], [2.845941, 0.274889, 22.007588], [2.845941, 0.274889, 30.262043], [2.845941, 0.274889, 38.516498], [2.845941, 0.274889, 46.770953], [0.073559, 3.194389, 30.262043], [0.073559, 3.194389, 38.516498], [0.073559, 3.194389, 46.770953]]}, "structure_after_relaxing_A": {"symbols": ["O", "O", "O", "O", "O", "O", "O", "O", "O", "O", "O", "O", "O", "O", "O", "O", "O", "O", "O", "O", "O", "O", "O", "O", "O", "O", "O", "O", "O", "O", "O", "O", "O", "Hf", "Hf", "Hf", "Hf", "Hf", "Hf", "Hf", "Hf", "Hf", "Hf", "Hf", "Ca", "Ca", "Ca", "Pb", "Pb", "Pb", "Ca", "Ca", "Pb", "Pb", "Pb", "O", "O", "O", "O", "O", "O", "O", "O", "O", "O", "O", "O", "O", "O", "O", "O", "O", "O", "O", "O", "O", "O", "O", "O", "O", "O", "O", "O", "O", "O", "O", "O", "O", "O", "O", "O", "O", "O", "O", "In", "In", "In", "In", "In", "In", "In", "In", "In", "In", "In", "In", "In", "La", "La", "La", "La", "La", "La", "La", "La", "La", "La", "La", "La", "La"], "cell": [[5.839, 0.0, 0.0], [0.0, 5.839, 0.0], [0.0, 0.0, 48.834566]], "positions": [[1.148837, 1.627154, 48.31642], [1.311172, 1.607629, 7.650021], [1.313836, 1.609707, 15.646299], [4.163714, 1.247734, 8.412842], [4.171261, 1.255357, 16.41671], [1.600332, 4.605789, 48.289625], [1.675286, 4.591266, 7.592676], [1.679057, 4.595519, 15.594076], [4.527828, 4.231371, 8.355497], [4.528881, 4.235527, 16.358071], [0.554647, -0.041081, 1.98554], [0.572392, 0.006031, 10.003449], [0.582016, 0.026448, 17.994706], [2.43961, 3.209868, 2.018883], [2.472378, 3.152633, 10.003449], [2.461428, 3.143937, 17.997931], [1.311221, 1.600479, 4.349563], [1.311172, 1.607629, 12.356876], [1.333985, 1.605435, 20.373317], [4.125059, 1.210728, 3.618553], [4.163714, 1.247734, 11.594055], [4.168025, 1.263219, 19.600102], [1.672357, 4.593751, 4.407445], [1.675286, 4.591266, 12.414221], [1.705383, 4.630697, 20.382818], [4.546132, 4.216881, 3.648178], [4.527828, 4.231371, 11.651401], [4.50382, 4.273159, 19.612556], [5.267199, 5.814036, 6.001859], [5.266608, 5.832969, 14.004828], [3.363803, 2.70028, 6.001428], [3.366622, 2.686367, 14.004828], [3.401312, 2.711967, 21.988276], [-0.055099, 0.016952, 0.016965], [0.0, 0.0, 8.002759], [0.002593, 0.004978, 15.999396], [2.9195, 2.9195, 8.002759], [2.919111, 2.924835, 16.001303], [-0.012813, 0.018456, 4.007023], [0.0, 0.0, 12.004138], [0.001102, 0.003987, 19.986716], [2.930345, 2.906454, 3.993612], [2.9195, 2.9195, 12.004138], [2.918408, 2.945848, 19.997107], [2.93549, 5.589817, 2.064439], [2.973499, 5.617681, 10.003449], [2.97676, 5.628791, 17.996771], [5.808625, 2.909484, 1.979096], [5.735867, 2.817322, 10.003449], [5.72861, 2.820641, 17.999529], [2.862614, 0.220763, 5.99098], [2.865501, 0.221319, 14.004828], [0.114265, 3.050909, 5.994382], [0.103133, 3.021678, 14.004828], [0.064692, 2.972929, 22.130927], [1.211709, 1.702215, 23.672422], [1.163292, 1.755191, 31.832159], [1.159089, 1.755622, 40.08942], [4.09946, 1.144997, 24.525049], [4.082792, 1.164309, 32.819153], [4.078881, 1.163661, 41.078583], [4.007734, 1.001218, 0.325508], [1.872798, 4.746915, 23.713816], [1.756208, 4.674691, 31.832159], [1.754544, 4.674377, 40.088271], [4.687786, 4.07159, 24.579068], [4.675708, 4.083809, 32.819153], [4.669318, 4.085801, 41.087448], [4.71389, 4.07144, 0.247916], [0.648552, 0.232782, 26.158819], [0.657483, 0.253598, 34.38927], [0.651874, 0.248676, 42.640811], [2.273509, 3.153628, 26.160235], [2.262017, 3.173098, 34.38927], [2.259608, 3.168747, 42.643806], [1.166775, 1.745868, 28.697688], [1.163292, 1.755191, 36.946381], [1.152793, 1.744483, 45.18752], [4.088047, 1.156388, 27.704858], [4.082792, 1.164309, 35.959386], [4.077234, 1.15124, 44.21762], [1.760968, 4.665538, 28.704376], [1.756208, 4.674691, 36.946381], [1.746094, 4.665283, 45.193781], [4.69051, 4.06261, 27.721506], [4.675708, 4.083809, 35.959386], [4.682925, 4.064179, 44.256588], [5.280964, 5.850831, 21.977808], [5.179553, 5.581859, 30.268479], [5.181517, 5.585402, 38.516498], [5.219017, 5.639115, 46.800787], [3.58147, 2.659591, 30.269841], [3.576983, 2.665902, 38.516498], [3.531425, 2.662918, 46.765148], [0.024499, -0.057715, 24.085489], [0.0, 0.0, 32.325656], [-0.004338, -0.00105, 40.57932], [2.929615, 2.913515, 24.105339], [2.9195, 2.9195, 32.325656], [2.91739, 2.918451, 40.579535], [2.911826, 2.892844, -0.01012], [-0.000776, -0.013769, 28.210665], [0.0, 0.0, 36.452884], [-0.001923, -0.005101, 44.705022], [2.928473, 2.912831, 28.212058], [2.9195, 2.9195, 36.452884], [2.904055, 2.903908, 44.704936], [2.987604, 5.557685, 26.131687], [2.993059, 5.564111, 34.38927], [2.984087, 5.560452, 42.646474], [5.779733, 2.614351, 26.153716], [5.765441, 2.644611, 34.38927], [5.760275, 2.639037, 42.65008], [2.885263, 0.237355, 22.090128], [2.845408, 0.27218, 30.264668], [2.845941, 0.274889, 38.516498], [2.837223, 0.243482, 46.794698], [0.076496, 3.191085, 30.261009], [0.073559, 3.194389, 38.516498], [0.049083, 3.184749, 46.750949]]}}, "run_times": ["r²SCAN relaxation of a strained layer in the DFT code, 4 runs (20 atoms): 38 to 165 s each on 16 vCPUs (AMD EPYC, Intel Xeon).", "r²SCAN bands and permittivity of a strained layer in the DFT code, 2 runs (20 atoms): 61 to 185 s each on 16 vCPUs (AMD EPYC, Intel Xeon).", "r²SCAN, HSE06, dielectric-dependent hybrid and spin–orbit levels of a strained layer in the DFT code, 2 runs (20 atoms): 256 to 283 s each on 16 vCPUs (AMD EPYC).", "r²SCAN relaxation of the superlattice (120 atoms): 741 s on 16 vCPUs (Intel Xeon)."]}